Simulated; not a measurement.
{"formula": "CoNiMnGa", "space_group": "Fm-3m", "property": "random alloy", "of": {"alloy": "(Co1-xNix)2MnGa", "x": 0.5}, "method": {"name": "r²SCAN on a special quasirandom cell of 64 atoms, at 0 K and without the entropy of mixing", "program": "The DFT code, and icet 4.0 for the arrangement", "known_error": "We have no test on such alloys, and in our tests on eight alloys of two metals, the mixing energy missed the measured or fitted one by 17 meV per atom on average, and by 48 in Cu–Au."}, "notes": ["In our tests on metals, r²SCAN made strong magnets' moments 14% too large on average, and gave moments to many that have no magnetic order, which can also shift a mixing energy.", "The distances are means over each shared site's 8 nearest atoms.", "r²SCAN puts the magnetic metals Cr, Fe and Co too low in energy beside many of their compounds, so one that has been made can seem unstable, most of all where that element is among its competing phases. In our tests, the formation energies of CoSb, Co₂P, Zr₂Co, HfCo₂, FeGe, FeSi and Cr₃Si lay about 0.1 to 0.2 eV per atom above measured ones, but those of Pt's alloys with Cr or Fe (CrPt₃, FePt, FePt₃ and Fe₃Pt) lay about as far below."], "caution": "Some of these results are doubtful; see the notes after them.", "structure": {"cell": {"a": 5.737}, "sites": [[{"Co": 0.5, "Ni": 0.5}, "8c", 0.25, 0.25, 0.25], ["Mn", "4a", 0, 0, 0], ["Ga", "4b", 0.5, 0.5, 0.5]], "relaxed_in": "r²SCAN", "starting_structure": "one between the relaxed Co2MnGa and Ni2MnGa, both begun in the structure of Co2MnGa, which is a calculated one from the Materials Project"}, "values": {"mixing_energy_meV_per_atom": -55.4, "interaction_parameter_eV_per_shared_site": -0.443, "formation_energy_eV_per_atom": -0.356, "net_spin_moment_μB_per_atom": 1.26, "mean_sizes_of_spin_moments_in_atomic_spheres_μB": {"Co": 1.27, "Ni": 0.6, "Mn": 3.37, "Ga": 0.06}, "density_g_per_cm3": 8.52, "volume_Å3_per_atom": 11.8, "volume_above_vegards_law_percent": 0.7, "mean_nearest_neighbour_distances_Å": {"Co–Mn": 2.47, "Co–Ga": 2.47, "Ni–Mn": 2.49, "Ni–Ga": 2.49}}, "ground_state": {"method": "r²SCAN", "program": "dft", "energy_above_hull_meV_per_atom": 13}, "notes_on_the_results": {"notes": ["Among measured and predicted phases the hull is of MnCoNiGa (F-43m), and lies 68 meV per atom below the end members in this structure, from which the mixing energy is taken.", "The mixing energy takes the end members on the cell's own k-points, and would be −55.7 meV per atom with them on their usual meshes. In our tests on small cells of metals, the k-points left errors of up to 4 meV per atom in the mixing energy.", "The cell's spins were started in the ferromagnetic order that was found for Co2MnGa, but any on Ni as they lie in Ni2MnGa. No other start was tried, so a lower state may exist, and a real alloy's spins may be disordered. The mixing energy is taken from each end member's own lowest state, which for Ni2MnGa is ferromagnetic.", "The structure is the supercell's average, in Co2MnGa's symmetry, and the atoms lie up to 0.05 Å from its sites. A learned potential took the relaxation's first steps, and DFT finished it.", "The formation energy is relative to ferromagnetic fcc Co (lower in r²SCAN than its usual form), ferromagnetic fcc Ni, antiferromagnetic δ-Mn (lower in r²SCAN than its usual form) and α-Ga.", "The crystal lies 13 meV per atom above another structure of this formula, one from OQMD in space group F-43m. That structure has a formation energy of −0.369 eV per atom and 11.8 Å³ per atom, and is listed with 4 atoms in its primitive cell. On its own mesh of k-points, that structure's gap is zero in r²SCAN."]}, "run_times": {"this_property": ["r²SCAN single point, 10 runs: from 3 s (4 atoms, 6×6×6 k-mesh, spin-polarised) to 5.2 min (16 atoms, 1,728 k-points, spin-polarised) on 4 vCPUs, summing to 7.9 min.", "r²SCAN relaxation, 7 runs (spin-polarised): from 9 s (4 atoms, 9×9×9 k-mesh, 5 steps) to 44 s (16 atoms, 210 k-points, 7 steps) on 4 vCPUs, summing to 2.9 min.", "r²SCAN relaxation, 2 runs (spin-polarised, 4 steps): 6 s (4 atoms, 17×17×17 k-mesh) and 14 s (8 atoms, 3,456 k-points) on 16 vCPUs (AMD EPYC).", "r²SCAN relaxation (8 atoms, 3,456 k-points, spin-polarised, 4 steps): 4 s on one H100 GPU.", "r²SCAN single point, 3 runs (spin-polarised, light settings): from 18 s (4 atoms, 1,024 k-points) to 2.1 min (8 atoms, 512 k-points) on 4 vCPUs, summing to 3.4 min.", "r²SCAN single point with band energies (4 atoms, 6,912 k-points, bands at 145 k-points, spin-polarised): 27 s on 4 vCPUs (Intel Xeon Platinum 8375C).", "The learned potential PET-OMat, first guess at the structure, which DFT may not use (4 atoms): 7 s on 4 vCPUs (Intel Xeon).", "r²SCAN single point, 9 runs (spin-polarised): from 6 s (4 atoms, 6×6×6 k-mesh) to 36 s (16 atoms, 256 k-points, light settings) on 4 vCPUs (AMD EPYC), summing to 2.1 min.", "r²SCAN single point, 3 runs (spin-polarised): from 8 s (16 atoms, 256 k-points, light settings) to 10 min (64 atoms, 5×5×5 k-mesh) on 16 vCPUs (AMD EPYC), summing to 11 min.", "r²SCAN relaxation (4 atoms, 9×9×9 k-mesh, spin-polarised, 4 steps): 9 s on 4 vCPUs (AMD EPYC).", "r²SCAN relaxation, 4 runs (spin-polarised): from 9 s (4 atoms, 16×16×16 k-mesh, 4 steps) to 9.3 min (64 atoms, 4×4×4 k-mesh, 4 steps) on 16 vCPUs (AMD EPYC), summing to 9.9 min.", "r²SCAN single point with band energies (4 atoms, 16×16×16 k-mesh, bands at 145 k-points, spin-polarised): 14 s on 4 vCPUs (AMD EPYC).", "The learned potential PET-OMat, relaxations of the shaken end members, with the choice of their supercell (64 atoms): 14 s on 4 vCPUs (Intel Xeon).", "icet and the learned potential PET-OMat, search for a special quasirandom structure, and its relaxation to start DFT from (64 atoms): 20 s on 4 vCPUs (Intel Xeon).", "Together these used 6.8 vCPU-hours and 4 s of an H100.", "Its runs, timed or not, include those on its pure end members."]}}